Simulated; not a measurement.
{"material": "CaZrO₃/LaAl₀.₇₅Sc₀.₂₅O₃ on PbTiO₃(001)", "family": "junctions of perovskite oxides", "design": {"substrate": "PbTiO3", "face": "001", "first": "CaZrO3", "second": "LaAl0.75Sc0.25O3"}, "junction": "CaZrO₃/LaAl₀.₇₅Sc₀.₂₅O₃ on PbTiO₃(001)", "structure": "perovskite", "substrate": "PbTiO₃", "face": "(001)", "method": {"program": "dft", "version": "0.2.0 for most permittivities and relaxations of superlattices", "settings": "PAW at 520 eV. Each layer is relaxed in r²SCAN as a strained bulk crystal. Its band edges are those of a dielectric-dependent hybrid, which is PBE0 with its share of exact exchange set once to the inverse of the layer's electronic permittivity in r²SCAN. r²SCAN adds the shifts from a finer k-mesh and from spin–orbit coupling. The potentials at the atoms of an r²SCAN superlattice line up the two layers, whose middles are held while the interfaces relax, and the barriers are the mean of its two interfaces'."}, "check_against_measurements": {"summary": "The barrier for holes was compared with five measured junctions (Schafranek et al., 2011; Treske et al., 2015; Baniecki et al., 2017; Kim et al., 2019; Hoffmann et al., 2026), which are too few for a verdict. Two of the five are photoemission values that their authors think 0.3 and 0.4 eV too small, and two more junctions were left out since laboratories disagree. Its mean error was 0.58 eV in a value, more than the measured values' mean size of 0.34 eV, and 0.43 eV in a change between two junctions, which beats predicting no change (0.73 eV) only through one of the five. Two barriers calculated as 1.1 eV were measured as 0.16 and 0.30 eV, and one calculated as −0.54 eV as 0.15 eV. HSE06, which hadn't been chosen beforehand, did better on the same five, with 0.37 eV in a value and 0.16 eV in a change. The barrier for electrons did worse than predicting no change, with a mean error of 1.2 eV on six junctions, whose values were derived from valence offsets and gaps, or from tunnelling fits that their authors call underestimates (Kim et al., 2017 and 2019; Cho et al., 2021). Alloys and the gaps are unchecked.", "properties": {"barrier for holes": {"bar": "missed, with too few cases, an error in a change of 0.43 eV, against a bar of 0.35 and 0.73 for predicting no change, and an error in a value of 0.58 eV, against a bar of 0.17", "least_change_taken_as_resolved": "0.75 eV"}}, "failed": {"barrier for electrons": "an error in a change of 0.83 eV, against a bar of 0.13 and 0.27 for predicting no change"}}, "warnings": "An alloy is one small ordered cell, the interfaces are undoped, and the atoms don't vibrate. Whether a layer could be grown, or would relax its strain, separate or take another structure, is untested. Each bulk layer keeps a centre of inversion, so a ferroelectric is calculated unpolarised. The superlattice's free planes can polarise. In five junctions with a titanate, barring their moves in the plane changed the r²SCAN line-up by up to 0.05 eV. Relaxed in the DFT code's r²SCAN, eleven alloys' lattice constants lay from 0.1% below to 0.8% above the interpolated ones, so an alloy's strains can be out by that much. Two B cations in equal amounts are in rock-salt order, whose gap may be far from a random alloy's. The layers share an AO plane at one interface and a BO₂ plane at the other, and the barriers are the mean of the two. Those planes leave no charge even where the cations' valences differ, so any electron gas is left out.", "definitions": "The barrier for electrons is the second layer's conduction edge less the first's, and that for holes is the first's valence edge less the second's. Of the four methods, the last is the result, and the only one that the check against measurements speaks of. The substrate only sets the lattice in the plane. Strain is positive under tension, against a lattice that in an alloy is interpolated linearly between calculated ones.", "barriers_from_the_first_layer_into_the_second_eV": {"r²SCAN": {"electrons": 0.266, "holes": -0.305}, "HSE06": {"electrons": 0.206, "holes": -0.316}, "dielectric-dependent hybrid": {"electrons": 0.177, "holes": -0.368}, "that hybrid with spin–orbit coupling": {"electrons": 0.184, "holes": -0.36}}, "calculated_alignment": "staggered (type II)", "layers": [{"material": "CaZrO₃", "is_an_ordered_model_of_an_alloy": false, "strains_along_the_cell_vectors_in_the_plane_percent": [-1.89, -1.89], "principal_strains_in_the_plane_percent": [-1.89, -1.89], "strain_along_the_growth_percent": 1.25, "mean_bonds_A": {"Zr–O": 2.086}, "mean_B_O_B_angles_degrees": {"in the plane": 144.1, "across the plane": 146.1}, "electronic_permittivity_r2scan": 4.27, "share_of_exact_exchange": 0.234, "orbitals_of_the_edges_r2scan": {"valence": {"O 2p": 0.987, "Zr 4p": 0.01}, "conduction": {"O 2p": 0.036, "Zr 4d": 0.963}}, "gap_eV": {"r²SCAN": 4.545, "HSE06": 5.635, "dielectric-dependent hybrid": 6.232, "that hybrid with spin–orbit coupling": 6.221}, "structure_before_relaxing_A": {"symbols": ["O", "O", "O", "O", "O", "O", "O", "O", "O", "O", "O", "O", "Zr", "Zr", "Zr", "Zr", "Ca", "Ca", "Ca", "Ca"], "cell": [[5.564, 0.0, 0.0], [0.0, 5.564, 0.0], [0.0, 0.0, 8.112186]], "positions": [[1.2519, 1.5301, -0.202805], [4.0339, 1.2519, 0.202805], [1.5301, 4.3121, -0.202805], [4.3121, 4.0339, 0.202805], [0.2782, 0.0, 2.028046], [2.5038, 2.782, 2.028046], [1.2519, 1.5301, 4.258898], [4.0339, 1.2519, 3.853288], [1.5301, 4.3121, 4.258898], [4.3121, 4.0339, 3.853288], [-0.2782, 0.0, 6.084139], [3.0602, 2.782, 6.084139], [0.0, 0.0, 0.0], [2.782, 2.782, 0.0], [0.0, 0.0, 4.056093], [2.782, 2.782, 4.056093], [2.782, 0.0, 2.028046], [0.0, 2.782, 2.028046], [2.782, 0.0, 6.084139], [0.0, 2.782, 6.084139]]}, "structure_after_relaxing_A": {"symbols": ["O", "O", "O", "O", "O", "O", "O", "O", "O", "O", "O", "O", "Zr", "Zr", "Zr", "Zr", "Ca", "Ca", "Ca", "Ca"], "cell": [[5.564, 0.0, 0.0], [0.0, 5.564, 0.0], [0.0, 0.0, 8.120408]], "positions": [[1.078395, 1.700322, 7.658242], [3.860395, 1.081678, 0.462166], [1.703605, 4.482322, 7.658242], [4.485605, 3.863678, 0.462166], [0.579299, 0.216863, 2.030102], [2.202701, 2.998863, 2.030102], [1.078395, 1.700322, 4.522371], [3.860395, 1.081678, 3.598038], [1.703605, 4.482322, 4.522371], [4.485605, 3.863678, 3.598038], [4.984701, -0.216863, 6.090306], [3.361299, 2.565137, 6.090306], [-0.0, -0.0, 0.0], [2.782, 2.782, 0.0], [0.0, 0.0, 4.060204], [2.782, 2.782, 4.060204], [2.843495, -0.263823, 2.030102], [-0.061495, 2.518177, 2.030102], [2.720505, 0.263823, 6.090306], [0.061495, 3.045823, 6.090306]]}}, {"material": "LaAl₀.₇₅Sc₀.₂₅O₃", "is_an_ordered_model_of_an_alloy": true, "strains_along_the_cell_vectors_in_the_plane_percent": [2.0, 2.0], "principal_strains_in_the_plane_percent": [2.0, 2.0], "strain_along_the_growth_percent": -1.22, "mean_bonds_A": {"Al–O": 1.938, "Sc–O": 2.07}, "mean_B_O_B_angles_degrees": {"in the plane": 162.9, "across the plane": 161.3}, "electronic_permittivity_r2scan": 4.47, "share_of_exact_exchange": 0.224, "orbitals_of_the_edges_r2scan": {"valence": {"O 2p": 0.934, "La 5p": 0.009, "La 5d": 0.041, "La 4f": 0.011}, "conduction": {"O 2s": 0.038, "O 2p": 0.054, "La 5d": 0.682, "La 4f": 0.22}}, "gap_eV": {"r²SCAN": 4.506, "HSE06": 5.526, "dielectric-dependent hybrid": 6.042, "that hybrid with spin–orbit coupling": 6.045}, "structure_before_relaxing_A": {"symbols": ["O", "O", "O", "O", "O", "O", "O", "O", "O", "O", "O", "O", "Al", "Al", "Al", "Sc", "La", "La", "La", "La"], "cell": [[5.564, 0.0, 0.0], [0.0, 5.564, 0.0], [0.0, 0.0, 7.623958]], "positions": [[1.2519, 1.5301, -0.190587], [4.0339, 1.2519, 0.190587], [1.5301, 4.3121, -0.190587], [4.3121, 4.0339, 0.190587], [0.278217, 0.0, 1.90599], [2.503783, 2.782, 1.90599], [1.2519, 1.5301, 4.002567], [4.0339, 1.2519, 3.621392], [1.5301, 4.3121, 4.002567], [4.3121, 4.0339, 3.621392], [-0.278217, 0.0, 5.717969], [3.060217, 2.782, 5.717969], [0.0, 0.0, 0.0], [2.782, 2.782, 0.0], [0.0, 0.0, 3.811979], [2.782, 2.782, 3.811979], [2.782, 0.0, 1.90599], [0.0, 2.782, 1.90599], [2.782, 0.0, 5.717969], [0.0, 2.782, 5.717969]]}, "structure_after_relaxing_A": {"symbols": ["O", "O", "O", "O", "O", "O", "O", "O", "O", "O", "O", "O", "Al", "Al", "Al", "Sc", "La", "La", "La", "La"], "cell": [[5.564, 0.0, 0.0], [0.0, 5.564, 0.0], [0.010565, 0.050439, 7.621059]], "positions": [[1.436724, 1.394615, 7.383962], [4.220306, 1.424739, 0.189905], [1.354259, 4.1897, 7.431154], [4.13784, 4.219824, 0.237096], [0.314917, 0.074522, 1.878003], [2.477877, 2.76886, 1.799915], [1.117054, 1.573849, 4.031919], [4.027532, 1.138679, 3.615404], [1.547032, 4.47576, 4.005655], [4.457511, 4.04059, 3.58914], [5.259647, -0.024083, 5.743055], [3.096688, 2.845579, 5.821143], [0.0, 0.0, -0.0], [2.782, 2.782, -0.0], [0.005282, 0.025219, 3.810529], [2.787282, 2.807219, 3.810529], [2.778613, -0.018907, 1.857736], [0.007581, 2.732648, 1.856566], [2.795951, 0.069346, 5.763322], [0.002983, 2.881791, 5.764493]]}}], "superlattice": {"thicknesses_A": {"CaZrO₃": 22.3, "LaAl₀.₇₅Sc₀.₂₅O₃": 24.8}, "atoms_held": [1, 3, 6, 8, 11, 14, 17, 20, 23, 26, 29, 31, 34, 36, 39, 42, 45, 48, 51, 53, 56, 59, 63, 66, 70, 73, 76, 79, 82, 85, 89, 92, 95, 98, 102, 105, 108, 111, 115, 118], "structure_before_relaxing_A": {"symbols": ["O", "O", "O", "O", "O", "O", "O", "O", "O", "O", "O", "O", "O", "O", "O", "O", "O", "O", "O", "O", "O", "O", "O", "O", "O", "O", "O", "O", "O", "O", "O", "O", "O", "Zr", "Zr", "Zr", "Zr", "Zr", "Zr", "Zr", "Zr", "Zr", "Zr", "Zr", "Ca", "Ca", "Ca", "Ca", "Ca", "Ca", "Ca", "Ca", "Ca", "Ca", "Ca", "O", "O", "O", "O", "O", "O", "O", "O", "O", "O", "O", "O", "O", "O", "O", "O", "O", "O", "O", "O", "O", "O", "O", "O", "O", "O", "O", "O", "O", "O", "O", "O", "O", "O", "O", "O", "O", "O", "O", "Al", "Al", "Al", "Al", "Al", "Al", "Al", "Al", "Al", "Al", "Sc", "Sc", "Sc", "La", "La", "La", "La", "La", "La", "La", "La", "La", "La", "La", "La", "La"], "cell": [[5.564, 0.0, 0.0], [0.0, 5.564, 0.0], [0.034336, 0.163927, 47.099564]], "positions": [[1.112731, 1.864249, 46.637398], [1.078395, 1.700322, 7.658242], [1.078395, 1.700322, 15.77865], [3.860395, 1.081678, 8.582574], [3.860395, 1.081678, 16.702982], [1.737941, 4.646249, 46.637398], [1.703605, 4.482322, 7.658242], [1.703605, 4.482322, 15.77865], [4.485605, 3.863678, 8.582574], [4.485605, 3.863678, 16.702982], [0.579299, 0.216863, 2.030102], [0.579299, 0.216863, 10.15051], [0.579299, 0.216863, 18.270918], [2.202701, 2.998863, 2.030102], [2.202701, 2.998863, 10.15051], [2.202701, 2.998863, 18.270918], [1.078395, 1.700322, 4.522371], [1.078395, 1.700322, 12.642779], [1.078395, 1.700322, 20.763187], [3.860395, 1.081678, 3.598038], [3.860395, 1.081678, 11.718446], [3.860395, 1.081678, 19.838854], [1.703605, 4.482322, 4.522371], [1.703605, 4.482322, 12.642779], [1.703605, 4.482322, 20.763187], [4.485605, 3.863678, 3.598038], [4.485605, 3.863678, 11.718446], [4.485605, 3.863678, 19.838854], [4.984701, 5.347137, 6.090306], [4.984701, 5.347137, 14.210714], [3.361299, 2.565137, 6.090306], [3.361299, 2.565137, 14.210714], [3.361299, 2.565137, 22.331122], [0.0, 0.0, -0.0], [5.564, 5.564, 8.120408], [5.564, 5.564, 16.240816], [2.782, 2.782, 8.120408], [2.782, 2.782, 16.240816], [5.564, 5.564, 4.060204], [5.564, 5.564, 12.180612], [5.564, 5.564, 20.30102], [2.782, 2.782, 4.060204], [2.782, 2.782, 12.180612], [2.782, 2.782, 20.30102], [2.843495, 5.300177, 2.030102], [2.843495, 5.300177, 10.15051], [2.843495, 5.300177, 18.270918], [5.502505, 2.518177, 2.030102], [5.502505, 2.518177, 10.15051], [5.502505, 2.518177, 18.270918], [2.720505, 0.263823, 6.090306], [2.720505, 0.263823, 14.210714], [0.061495, 3.045823, 6.090306], [0.061495, 3.045823, 14.210714], [0.061495, 3.045823, 22.331122], [1.428801, 1.356786, 23.99929], [1.439366, 1.407225, 31.620349], [1.449931, 1.457664, 39.241408], [4.222948, 1.437349, 24.426292], [4.233513, 1.487788, 32.047351], [4.244078, 1.538227, 39.66841], [4.220306, 1.424739, 0.189905], [1.346336, 4.151871, 24.046482], [1.356901, 4.20231, 31.667541], [1.367466, 4.252749, 39.2886], [4.140482, 4.232434, 24.473483], [4.151047, 4.282873, 32.094542], [4.161612, 4.333312, 39.715601], [4.13784, 4.219824, 0.237096], [0.317559, 5.651132, 26.11439], [0.328124, 0.137571, 33.735449], [0.338689, 0.18801, 41.356508], [2.480519, 2.78147, 26.036302], [2.491084, 2.831909, 33.657361], [2.501649, 2.882348, 41.27842], [1.119696, 1.586459, 28.268306], [1.130261, 1.636898, 35.889365], [1.140826, 1.687337, 43.510424], [4.030174, 1.151289, 27.851791], [4.040739, 1.201728, 35.47285], [4.051304, 1.252167, 43.093909], [1.549674, 4.48837, 28.242042], [1.560239, 4.538809, 35.863101], [1.570804, 4.589248, 43.48416], [4.460153, 4.0532, 27.825527], [4.470718, 4.103639, 35.446586], [4.481283, 4.154078, 43.067645], [5.251724, 5.502088, 22.358383], [5.262289, 5.552527, 29.979442], [5.272854, 5.602966, 37.600501], [5.283419, 5.653405, 45.22156], [3.09933, 2.858189, 30.05753], [3.109895, 2.908628, 37.678589], [3.12046, 2.959067, 45.299648], [5.566642, 5.57661, 24.236387], [5.577207, 5.627049, 31.857446], [5.587772, 5.677488, 39.478505], [2.784642, 2.79461, 24.236387], [2.795207, 2.845049, 31.857446], [2.805772, 2.895488, 39.478505], [2.782, 2.782, 0.0], [5.571924, 5.601829, 28.046916], [5.582489, 5.652268, 35.667975], [5.593054, 5.702707, 43.289034], [2.789924, 2.819829, 28.046916], [2.800489, 2.870268, 35.667975], [2.811054, 2.920707, 43.289034], [2.781255, 5.557703, 26.094123], [2.79182, 5.608142, 33.715182], [2.802385, 5.658581, 41.336241], [5.574223, 2.745258, 26.092953], [5.584788, 2.795697, 33.714012], [0.031353, 2.846136, 41.335071], [2.788028, 5.595517, 22.37865], [2.798593, 5.645956, 29.999709], [2.809158, 0.132395, 37.620768], [2.819723, 0.182834, 45.241827], [5.569625, 2.894401, 30.00088], [5.58019, 2.94484, 37.621939], [5.590755, 2.995279, 45.242998]]}, "structure_after_relaxing_A": {"symbols": ["O", "O", "O", "O", "O", "O", "O", "O", "O", "O", "O", "O", "O", "O", "O", "O", "O", "O", "O", "O", "O", "O", "O", "O", "O", "O", "O", "O", "O", "O", "O", "O", "O", "Zr", "Zr", "Zr", "Zr", "Zr", "Zr", "Zr", "Zr", "Zr", "Zr", "Zr", "Ca", "Ca", "Ca", "Ca", "Ca", "Ca", "Ca", "Ca", "Ca", "Ca", "Ca", "O", "O", "O", "O", "O", "O", "O", "O", "O", "O", "O", "O", "O", "O", "O", "O", "O", "O", "O", "O", "O", "O", "O", "O", "O", "O", "O", "O", "O", "O", "O", "O", "O", "O", "O", "O", "O", "O", "O", "Al", "Al", "Al", "Al", "Al", "Al", "Al", "Al", "Al", "Al", "Sc", "Sc", "Sc", "La", "La", "La", "La", "La", "La", "La", "La", "La", "La", "La", "La", "La"], "cell": [[5.564, 0.0, 0.0], [0.0, 5.564, 0.0], [0.034336, 0.163927, 47.099564]], "positions": [[1.291622, 1.772557, 46.827237], [1.078395, 1.700322, 7.658242], [1.085206, 1.699679, 15.767233], [3.860395, 1.081678, 8.582574], [3.861385, 1.090879, 16.727549], [1.639848, 4.450459, 46.840392], [1.703605, 4.482322, 7.658242], [1.699401, 4.484715, 15.786522], [4.485605, 3.863678, 8.582574], [4.486098, 3.871432, 16.709992], [0.547612, 0.201664, 2.094545], [0.579299, 0.216863, 10.15051], [0.568131, 0.247964, 18.270983], [2.26929, 2.933081, 1.991188], [2.202701, 2.998863, 10.15051], [2.202359, 2.989887, 18.268358], [1.070474, 1.677103, 4.532209], [1.078395, 1.700322, 12.642779], [0.984619, 1.817354, 20.725256], [3.812539, 1.018452, 3.621691], [3.860395, 1.081678, 11.718446], [3.843689, 1.090287, 19.95887], [1.680143, 4.449904, 4.509407], [1.703605, 4.482322, 12.642779], [1.826802, 4.626025, 20.589539], [4.504187, 3.822029, 3.609602], [4.485605, 3.863678, 11.718446], [4.462575, 3.909856, 19.853976], [4.964379, 5.333579, 6.108586], [4.984701, 5.347137, 14.210714], [3.355051, 2.555525, 6.084876], [3.361299, 2.565137, 14.210714], [3.166059, 2.786145, 22.359455], [-0.028032, -0.023589, 0.16452], [5.564, 5.564, 8.120408], [5.560117, 5.575302, 16.238718], [2.782, 2.782, 8.120408], [2.784483, 2.787098, 16.23774], [5.528903, 5.557242, 4.11431], [5.564, 5.564, 12.180612], [5.594534, 5.562685, 20.290246], [2.775241, 2.7636, 4.027222], [2.782, 2.782, 12.180612], [2.739461, 2.778546, 20.294541], [2.808311, 5.285937, 1.99107], [2.843495, 5.300177, 10.15051], [2.844946, 5.302574, 18.31182], [5.515147, 2.560021, 1.994993], [5.502505, 2.518177, 10.15051], [5.497546, 2.54182, 18.295726], [2.700685, 0.263506, 6.072813], [2.720505, 0.263823, 14.210714], [0.055692, 3.032794, 6.087491], [0.061495, 3.045823, 14.210714], [-0.024031, 2.831102, 22.580511], [1.405482, 1.385802, 23.994518], [1.439366, 1.407225, 31.620349], [1.441205, 1.473223, 39.23526], [4.197101, 1.395309, 24.421907], [4.233513, 1.487788, 32.047351], [4.235198, 1.533303, 39.679214], [3.894911, 1.219171, 0.400459], [1.400188, 4.181133, 24.038925], [1.356901, 4.20231, 31.667541], [1.379701, 4.26761, 39.273263], [4.165449, 4.200912, 24.478324], [4.151047, 4.282873, 32.094542], [4.175556, 4.329274, 39.720418], [4.296358, 3.907275, 0.398614], [0.324625, 5.645672, 26.113002], [0.328124, 0.137571, 33.735449], [0.373717, 0.187382, 41.347058], [2.486666, 2.776361, 26.025627], [2.491084, 2.831909, 33.657361], [2.476441, 2.902116, 41.282238], [1.128952, 1.575432, 28.267458], [1.130261, 1.636898, 35.889365], [1.20131, 1.647091, 43.540342], [4.039872, 1.146654, 27.853977], [4.040739, 1.201728, 35.47285], [4.116593, 1.340157, 43.014307], [1.552866, 4.479471, 28.24529], [1.560239, 4.538809, 35.863101], [1.508046, 4.550384, 43.53236], [4.464545, 4.047545, 27.819089], [4.470718, 4.103639, 35.446586], [4.421001, 4.22895, 43.008095], [5.237932, 5.44119, 22.363509], [5.263929, 5.548018, 29.979596], [5.272854, 5.602966, 37.600501], [5.205374, 5.664854, 45.165367], [3.101896, 2.856773, 30.0557], [3.109895, 2.908628, 37.678589], [3.213706, 2.8612, 45.33653], [5.580365, 5.557024, 24.241503], [5.577207, 5.627049, 31.857446], [5.599312, 5.680976, 39.472465], [2.788219, 2.798773, 24.200914], [2.795207, 2.845049, 31.857446], [2.797603, 2.903691, 39.480203], [2.754657, 2.759739, 0.159598], [5.577351, 5.593125, 28.046745], [5.582489, 5.652268, 35.667975], [5.583566, 5.723927, 43.247405], [2.795098, 2.811355, 28.038372], [2.800489, 2.870268, 35.667975], [2.824519, 2.956256, 43.303414], [2.792006, 5.53925, 26.110017], [2.79182, 5.608142, 33.715182], [2.820781, 5.67744, 41.329541], [5.581281, 2.722421, 26.075367], [5.584788, 2.795697, 33.714012], [0.024561, 2.861072, 41.327335], [2.80823, 5.617374, 22.503529], [2.800163, 5.641672, 30.000397], [2.809158, 0.132395, 37.620768], [2.768404, 0.313466, 45.22841], [5.57247, 2.890541, 29.993481], [5.58019, 2.94484, 37.621939], [5.609204, 3.06186, 45.206848]]}}, "run_times": ["r²SCAN relaxation of a strained layer in the DFT code, 4 runs (20 atoms): 33 to 79 s each on 16 vCPUs (AMD EPYC, Intel Xeon).", "r²SCAN bands and permittivity of a strained layer in the DFT code, 2 runs (20 atoms): 92 to 109 s each on 16 vCPUs (AMD EPYC).", "r²SCAN, HSE06, dielectric-dependent hybrid and spin–orbit levels of a strained layer in the DFT code, 2 runs (20 atoms): 105 to 185 s each on 16 vCPUs (AMD EPYC).", "r²SCAN relaxation of the superlattice (120 atoms): 214 s on 16 vCPUs (AMD EPYC)."]}